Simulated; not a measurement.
{"formula": "Sc11Nb3O24", "space_group": "P1", "property": "point defect", "of": {"defect": "interstitial Nb"}, "method": {"name": "DD-RSH-CAM supercell at one k-point, with the atoms held where r²SCAN left them after a search in PBEsol, and corrected for its size", "program": "VASP 6.6.1, with our DFT code for the band gap and the permittivities, and pydefect 0.10.1 for the correction"}, "notes": ["Charges from +5 to +1 were calculated, in a supercell of 114 atoms whose images lie 9.3 Å apart. There, at one mean-value k-point, away from Γ, VASP relaxed 16 defect structures with PBEsol, and then, with r²SCAN, the best at each charge that the defect held. A relaxation stops, often at its first step in the second functional, once it is predicted to gain under 4 meV more in the first or 8 meV in the second, and that gain is counted. One that runs out of steps may have up to 50 meV left. The size correction (after Kumagai and Oba) uses a static permittivity of 25 to 35 by axis.", "VASP then ran DD-RSH-CAM on five of the defect's structures and on the perfect cell, with the atoms held. Those are the states that were stable in r²SCAN or might become so, with any other spin that lay lowest in PBEsol but that neither of the two could hold, and the hybrid hasn't tested any other charge. The valence-band top is the perfect cell's highest level, moved by r²SCAN's step from its k-point to the true top, and the gap of 5.8 eV is DD-RSH-CAM's by our DFT code. DD-RSH-CAM's share of exact exchange falls from 100% at short range to 21% at long range, which is the inverse of the crystal's electronic permittivity, and is half way between at 0.3 Å. Where a band edge is made of d levels whose shell isn't full, DD-RSH-CAM's gap can be far too wide: by 1 to 3 eV in the monoxides from MnO to NiO (Liu et al., 2020, J. Phys.: Condens. Matter 32, 015502). In our tests it is 0.7 eV too wide in TiO₂, whose shell is empty, and in LiCoO₂, whose cobalt has no moment, it is 6.5 eV where HSE06 gives 4.2.", "Each charge's spin was chosen at a k-point that splits degenerate levels, and in PBEsol unless another came close there, so a higher one may be the true one. Only its likeliest places were calculated, so a lower one may have been missed. Only the nearest neighbours are listed, so longer bonds may be left out.", "The remaining notes are on the crystal's structure and ground state.", "In a wide-gap oxide of Ti, V, Nb, Ta, Mo or W, the gap in r²SCAN is typically 0 to 15% below the measured edge of absorption, by our tests."], "caution": "Some of these results are doubtful; see the notes after them.", "structure": {"cell": {"a": 7.866, "b": 7.887, "c": 7.921, "alpha": 71.33, "beta": 72.25, "gamma": 72.31}, "sites": [["Sc", "1a", 0, 0, 0], ["Sc", "1a", 0.02, 0.7955, 0.6767], ["Sc", "1a", 0.1776, 0.3567, 0.8835], ["Sc", "1a", 0.2123, 0.1602, 0.5556], ["Sc", "1a", 0.3159, 0.971, 0.2177], ["Sc", "1a", 0.4994, 0.4954, 0.4864], ["Sc", "1a", 0.5347, 0.2833, 0.176], ["Sc", "1a", 0.6789, 0.8613, 0.3817], ["Sc", "1a", 0.7099, 0.6495, 0.0634], ["Sc", "1a", 0.8231, 0.4649, 0.7112], ["Sc", "1a", 0.8914, 0.1789, 0.3511], ["Nb", "1a", 0.0995, 0.5815, 0.2858], ["Nb", "1a", 0.3928, 0.6759, 0.8419], ["Nb", "1a", 0.6062, 0.0791, 0.7762], ["O", "1a", 0.0194, 0.2416, 0.7842], ["O", "1a", 0.0208, 0.3498, 0.4033], ["O", "1a", 0.0982, 0.1642, 0.1095], ["O", "1a", 0.1123, 0.9897, 0.4583], ["O", "1a", 0.1904, 0.8041, 0.1544], ["O", "1a", 0.2032, 0.8935, 0.7818], ["O", "1a", 0.2502, 0.5063, 0.0333], ["O", "1a", 0.2794, 0.5882, 0.6887], ["O", "1a", 0.3298, 0.4332, 0.3643], ["O", "1a", 0.3787, 0.2137, 0.6912], ["O", "1a", 0.4371, 0.0641, 0.3713], ["O", "1a", 0.4749, 0.1511, 0.0073], ["O", "1a", 0.52, 0.7443, 0.285], ["O", "1a", 0.5157, 0.8382, 0.8952], ["O", "1a", 0.588, 0.6626, 0.6169], ["O", "1a", 0.6056, 0.4887, 0.9466], ["O", "1a", 0.6918, 0.3027, 0.6441], ["O", "1a", 0.6911, 0.4024, 0.2686], ["O", "1a", 0.742, 0.9841, 0.5552], ["O", "1a", 0.7774, 0.0793, 0.1919], ["O", "1a", 0.8303, 0.9384, 0.8685], ["O", "1a", 0.8809, 0.7072, 0.1903], ["O", "1a", 0.9333, 0.5636, 0.8676], ["O", "1a", 0.9698, 0.6586, 0.5079]], "relaxed_in": "r²SCAN", "starting_structure": "a calculated one from the Materials Project"}, "values": {"host_band_gap_eV": 5.81, "stable_charges": [5, 4, 3, 2, 1, 0], "further_charges_may_be_stable": true, "transition_levels": [{"charges": "+5/+4", "above_valence_band_eV": 3.47, "below_conduction_band_eV": 2.34}, {"charges": "+4/+3", "above_valence_band_eV": 3.83, "below_conduction_band_eV": 1.98}, {"charges": "+3/+2", "above_valence_band_eV": 4.3, "below_conduction_band_eV": 1.52}, {"charges": "+2/+1", "above_valence_band_eV": 5.19, "below_conduction_band_eV": 0.62}, {"charges": "+1/0", "above_valence_band_eV": null, "below_conduction_band_eV": null}]}, "ground_state": {"method": "r²SCAN", "program": "our DFT code", "energy_above_hull_meV_per_atom": 8, "magnetic_order": "none"}, "notes_on_the_results": {"notes": ["As the Fermi level rises through the gap, the defect's charge goes from +5 to +4, then +3, then +2, then +1, then 0. (+5/+4) lies 3.47 eV above the valence-band top and 2.34 eV below the conduction-band bottom. (+4/+3) lies 3.83 eV above the valence-band top and 1.98 eV below the conduction-band bottom. (+3/+2) lies 4.30 eV above the valence-band top and 1.52 eV below the conduction-band bottom. (+2/+1) lies 5.19 eV above the valence-band top and 0.62 eV below the conduction-band bottom. (+1/0) isn't settled: at a charge of 0, its electron might trap itself in so polar a crystal, and no distortion that would trap it was calculated. It isn't known whether the defect can turn negative.", "Counting from the valence-band top, the study from r²SCAN's energies, in HSE06's gap of 4.8 eV, has (+5/+4) at 2.97 eV; (+4/+3) at 3.16 eV; (+3/+2) at 3.62 eV; (+2/+1) at 3.72 eV; (+1/0) not settled. That puts (+5/+4) 1.83 eV, (+4/+3) 1.64 eV, (+3/+2) 1.18 eV and (+2/+1) 1.08 eV below HSE06's conduction-band bottom.", "At a charge of +3, with two unpaired electrons and 73% of the atoms' spin on one Nb, it has 6 O at 2.04 to 2.07 Å. At a charge of +2, with one unpaired electron and 81% of the atoms' spin on two Nb, it has 6 O at 2.05 to 2.08 Å. At a charge of +4, with one unpaired electron and 78% of the atoms' spin on one Nb, it has 6 O at 1.96 to 2.06 Å. At a charge of +1, it has 6 O at 2.10 Å. At a charge of +5, it has 6 O at 1.94 to 2.01 Å.", "At a charge of +2, DD-RSH-CAM leaves a force of 1.1 eV/Å, net of any in the perfect cell, on an atom, so that state might gain up to some tenths of an eV by relaxing.", "Where Nb has a partly filled d or f shell, its levels are less sure, since its structures and spins come from semilocal functionals, and a hybrid too can misplace such a shell. At a charge of +5 the correction for the cell's size is 2.2 eV. It takes the charge as a point, and hasn't been tested here at so high a charge, so what rests on that state is less sure than usual.", "In r²SCAN another spin lay about as low at a charge of +2 and +1. The hybrid may not have been run with that spin, so such a charge may be more stable than it seems here."], "on_the_method": {"known_error": "This sort of defect wasn't checked systematically, but donors' levels deeper than 0.1 eV were 0.4 eV from measured ones on average, and anion vacancies' 0.2 eV."}}, "run_times": {"this_property": ["Our DFT code, r²SCAN DFPT permittivity and Born charges with their ground state (38 atoms, 3×3×3 k-mesh, further k-points of its own for the field's response): 56 s on 16 vCPUs (AMD EPYC).", "Our DFT code, RPA@r²SCAN dielectric matrix at one q-point with its ground state (38 atoms, 1 k-point, 1,801 empty bands, 150 eV screening cutoff): 32 s on 16 vCPUs (AMD EPYC).", "Our DFT code, DD-RSH-CAM single point (38 atoms, 12 k-points): 4.1 min on 16 vCPUs (AMD EPYC).", "Our DFT code, DD-RSH-CAM's screened stand-in single point with band energies (38 atoms, 12 k-points, bands at 3 k-points): 6.5 min on 16 vCPUs (Intel Xeon).", "Our DFT code, r²SCAN single point (38 atoms, 3×3×3 k-mesh): 71 s on 4 vCPUs (AMD EPYC).", "Our DFT code, HSE06 single point with band energies (38 atoms, 12 k-points, bands at 3 k-points): 5.1 min on 16 vCPUs (Intel Xeon).", "Our DFT code, r²SCAN single point with band energies (38 atoms, 60 k-points, bands at 4 k-points): 29 s on 16 vCPUs (AMD EPYC).", "Our DFT code, r²SCAN DFPT Γ-point phonons, permittivity and Born charges with their ground state (38 atoms, 3×3×3 k-mesh, further k-points of its own for the field's response): 4.9 min on 16 vCPUs (AMD EPYC).", "pydefect, finite-size charge corrections, 28 runs: 2 to 4 s each on 4 vCPUs, summing to 79 s.", "Its runs, timed or not, include those on the perfect crystal, and the semilocal search for the defect's structures."]}}